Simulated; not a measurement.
{"formula": "Sr2NpVO6", "space_group": "P2_1/c", "property": "refractive index and optical absorption", "method": {"name": "r²SCAN by independent particles, moved to HSE06's gap, without excitons, local fields, phonons or spin–orbit coupling", "program": "dft", "known_error": "We have no test on magnets, and in our tests on 54 other crystals with direct gaps over 1.2 eV, it missed the refractive index measured below the gap by 3% on average."}, "notes": ["Spin–orbit coupling, which is left out, splits a partly filled f shell, and may change the gap and this spectrum markedly.", "HSE06 can hold up moments and open a false gap in a compound that is really a metal, as many with one d electron or a mixed valence are.", "The onsets share the error of HSE06's gap. We have no test on such magnets, and in our tests on four magnetic dioxides of actinides HSE06 missed the measured gap by 0.3 eV on average.", "Coordinates of k are in the reciprocal axes of the conventional cell.", "The remaining notes are on the crystal's structure and ground state.", "A partly filled 5f shell has several states in r²SCAN, and a calculation can end in one that is up to 0.1 eV per atom above the lowest, with another gap and another ranking of the magnetic orders.", "The ground state's moments on neptunium are the spins alone, without the orbital moments that spin–orbit coupling brings. The real moments on neptunium, and their order, may be quite different, or they may vanish.", "r²SCAN puts the filled 5f levels of neptunium too high and the empty ones too low, so the real gap may be much wider than r²SCAN's, as it was by 1.5 to 2 eV in our tests of three dioxides.", "r²SCAN can choose the wrong magnetic order, or give one to a crystal that really has none."], "caution": "Some of these results are doubtful; see the notes after them.", "structure": {"cell": {"a": 5.79, "b": 5.766, "c": 9.942, "beta": 125.37}, "sites": [["Sr", "4e", 0.2588, 0.0258, 0.7523], ["Np", "2a", 0, 0, 0], ["V", "2d", 0.5, 0, 0.5], ["O", "4e", 0.1901, 0.0139, 0.2599], ["O", "4e", 0.261, 0.7185, 0.0369], ["O", "4e", 0.3311, 0.2327, 0.0369]], "relaxed_in": "r²SCAN", "starting_structure": "a calculated one from the Alexandria database"}, "values": {"refractive_index_at_long_wavelengths": 2.5, "electronic_permittivity": 6.27, "refractive_index_at_589_nm": 3.54, "refractive_index_at_589_nm_by_polarisation": {"at 22° from c": 3.35, "along b": 3.65, "at 13° from a": 3.67}, "birefringence_at_long_wavelengths": 0.067, "birefringence_at_589_nm": 0.311, "abbe_number": null, "onset_of_direct_absorption_at_1_per_μm_eV": 2.0, "onset_above_band_gap_eV": 0.09, "onset_of_direct_absorption_at_10_per_μm_eV": 2.12, "direct_absorption_at_589_nm_per_μm": 8.6, "efficiency_of_an_ideal_solar_cell_0.5_μm_thick_by_direct_absorption_percent": 21.4}, "ground_state": {"method": "r²SCAN", "program": "dft", "energy_above_hull_meV_per_atom": 56, "magnetic_order": "ferromagnetic"}, "notes_on_the_results": {"notes": ["Every transition is moved up by 1.61 eV, which makes the least direct gap 2.00 eV, as in HSE06. The band gap in HSE06 is 1.91 eV, and without phonons nothing is absorbed between the two.", "The transition across r²SCAN's least direct gap, at the zone-boundary point k = (0.5, 0.5, −0.5), is weak: its Kane energy 2|p|²/m is 0.12 eV, as a mean over polarisations. Several states lie at each end, and the Kane energy is summed over those at one end. No transition at that point up to 3.0 eV higher has a mean Kane energy of 1 eV.", "Some polarisation reaches 1 per μm at 2.00 eV, and at 2.08 eV all of them do, a spread of 0.08 eV. The first polarisation lies along b and the last at 11° from c, 90° apart.", "Up to 9 eV, the mean ε₂, smoothed by 0.1 eV, has a peak of 11 at 2.5 eV.", "Light of 589 nm lies above the direct gap, so the index there is the real part of a complex one, which we haven't tested and which can change fast with the wavelength. The mean index doesn't rise from 656 nm to 486, where it is 3.08 and 2.90, so it has no Abbe number.", "Sunlight (AM1.5G) offers 16.6 mA/cm² above the band gap of 1.91 eV, of which a film 500 nm thick on a mirror, with no reflection at its front, absorbs 14.4 by direct transitions. With only the radiative loss of a perfect absorber with that gap, a film's efficiency would be 21.4%. That is as uncertain as the absorption near the edge.", "The shift exceeds the gap that it corrects, so the strength of the absorption near the edge is uncertain. Where that absorption is strong, the index is uncertain too, even at long wavelengths. In a magnet one shift for all transitions is crude, and those within an ion's own shell, which colour many such crystals, are missing. With Np, spin–orbit coupling could lower the edge by anything from almost nothing to about 1.2 eV, and no value from this spectrum is corrected for that. If p, d or f levels of Np form a band edge, spin–orbit coupling mixes them, which can brighten a weak or forbidden transition, though not one that parity forbids, and can shrink the spread between polarisations. r²SCAN misplaces the f levels of Np, so the transitions from or to them are unreliable."]}, "run_times": {"this_property": ["HSE06 single point with band energies, 2 runs (20 atoms, 36 k-points, bands at 9 k-points, spin-polarised): 14 to 17 min each on 16 vCPUs (Intel Xeon).", "PBEsol+U single point, 2 runs (20 atoms, 8 k-points, spin-polarised): 16 s to 2.1 min each on 4 vCPUs (Intel Xeon).", "PBEsol+U search for the lowest filling of the orbitals (20 atoms, 8 k-points, spin-polarised, light settings): 2.0 min on 4 vCPUs (Intel Xeon).", "r²SCAN single point with independent-particle optics, 2 runs (20 atoms, 192 k-points, spin-polarised): 2.4 min (1 k-point for the optics, 78 empty bands) and 10 min (113 empty bands, k·p interpolation between the k-points) on 16 vCPUs.", "Together these used 12 vCPU-hours."]}}